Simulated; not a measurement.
{"formula": "CuSb2F8", "space_group": "C2/m", "property": "orbital make-up of the electronic states", "method": {"name": "r²SCAN+U+rVV10 (U = 3 eV on Cu), with Löwdin's projections of the states", "program": "our DFT code", "known_error": "In our tests on eleven compounds of Cr to Ni, VASP's U, which acts on other orbitals than our DFT code's, gave the d states 1 to 9 points more of the valence edge, in one made the lowest empty state another band's, and moved the d states' centre up by up to 0.4 eV and the anion's p down by up to 0.6 in the five where those were compared, while another choice of orbitals often changes a share by 10 to 60% of itself."}, "notes": ["Our DFT code projects the states on free atoms' orbitals, made orthogonal by Löwdin's method, and our own script averages over energy, so counts and shares are approximate.", "A shell's centre is the mean energy of the middle 80% of its filled states, over all its element's atoms, and its marks are the means around their 10% and 90% points. Its count includes its share of the bonds, so a formally empty shell has one too.", "What a shell has below the lowest energy that is counted, as in the 2s bands of N, O and F, is left out, so its count can be short.", "Energies are from the valence-band top, and states are counted down to −12 eV, or −17 for Sb 5s. A shell may have gaps between its marks, so its centre is a mean and needn't be a level. Weight in a distant band can pull a mark far out, and the centre too.", "The U lowers the filled states of the shell that it acts on and raises the empty ones, so these figures depend on its size.", "The shares of the highest filled and the lowest empty state are means over any states that are degenerate with them. Those within 0.3 eV can differ, since a flatter band nearby can outweigh that state.", "The rest of the states lies in shells that aren't named, such as most elements' outer s, or in no orbital, as between the atoms. Most metals' empty p shells aren't projected on, so their neighbours' counts and shares take in part of that weight.", "These states are calculated without spin–orbit coupling, which would split Sb 5p.", "The remaining notes are on the crystal's structure and ground state.", "In our tests on five chlorides and bromides, the gap in r²SCAN with a U was up to 1.5 eV too narrow. We have tested no fluoride, whose gap may be several eV too narrow.", "r²SCAN+U+rVV10 can choose the wrong magnetic order, or give one to a crystal that really has none."], "caution": "The crystal's structure or ground state is in some doubt; see the notes after the results.", "values": {"filled_shells": {"Cu 3d": {"electrons_per_atom": 9.1, "centre_eV": -3.47, "lower_mark_eV": -5.7, "upper_mark_eV": -1.7}, "Sb 5s": {"electrons_per_atom": 1.7, "centre_eV": -5.22, "lower_mark_eV": -8.9, "upper_mark_eV": -0.3}, "Sb 5p": {"electrons_per_atom": 1.1, "centre_eV": -4.22, "lower_mark_eV": -6.1, "upper_mark_eV": -0.6}, "F 2p": {"electrons_per_atom": 5.6, "centre_eV": -3.68, "lower_mark_eV": -6.1, "upper_mark_eV": -1.8}}, "shares_within_0.3_eV_of_the_valence_band_top_percent": {"F 2p": 50, "Sb 5s": 33, "Sb 5p": 11, "Cu 3d": 3, "the rest": 2}, "shares_within_0.3_eV_of_the_conduction_band_bottom_percent": {"Cu 3d": 75, "F 2p": 16, "Sb 5p": 3, "Sb 5s": 1, "the rest": 5}, "shares_of_the_highest_filled_state_percent": {"F 2p": 49, "Sb 5s": 31, "Sb 5p": 13, "Cu 3d": 4, "the rest": 3}, "shares_of_the_lowest_empty_state_percent": {"Cu 3d": 75, "F 2p": 15, "Sb 5p": 4, "Sb 5s": 1, "the rest": 6}}, "structure": {"cell": {"a": 9.624, "b": 7.511, "c": 4.762, "beta": 106.76}, "sites": [["Cu", "2a", 0, 0, 0], ["Sb", "4i", 0.3002, 0, 0.573], ["F", "4i", 0.1164, 0, 0.7554], ["F", "4i", 0.3885, 0, 0.241], ["F", "8j", 0.1552, 0.1685, 0.2985]], "relaxed_in": "r²SCAN+U+rVV10 (U = 3 eV on Cu)", "starting_structure": "a calculated one from the Alexandria database"}, "ground_state": {"method": "r²SCAN+U+rVV10", "program": "our DFT code", "energy_above_hull_meV_per_atom": 72, "magnetic_order": "antiferromagnetic"}, "notes_on_the_results": {"notes": ["The remaining notes are on the crystal's structure and ground state.", "The electrons with a U may settle in several states, and this is the lowest that a search found in this cell."]}, "run_times": {"this_property": ["Our DFT code, r²SCAN+U+rVV10 single point with density of states (22 atoms, 5×5×5 k-mesh, 10×10×10 k-mesh for the density of states, spin-polarised): 1.7 min on 16 vCPUs (AMD EPYC)."]}}